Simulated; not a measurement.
{"material": "amorphous SiO₂/largely crystalline HfO₂ with an oxide layer of 50% Sm and 50% Sr", "family": "dipole layers between amorphous silica and largely crystalline hafnia", "design": {"dopant": "Sm", "codopant": "Sr", "share": 50}, "added_cations_1e14_per_cm2": {"Sm": 3.63, "Sr": 3.63}, "method": "Learned potentials made this structure. NEP89 quenched the two films, and PET-MAD relaxed them, and then, with every mass set to 25 u, melted the middle of the stack at 5000 K, held it at 3200 K for 4.5 ps, cooled it to 1400 K in 9 ps and then to 100 K, and relaxed it. r²SCAN in our DFT code at 500 eV (PAW, Γ point, dipole correction) then relaxed it for up to 12 steps, towards 0.12 eV/Å. Atoms tagged 0 stayed where the potentials put them, and those tagged 2 moved as one body. The undoped stacks' and crystalline oxides' values were calculated beforehand in our DFT code, with the same PAW files. A threshold shift is the vacuum step of a blank, which is the same stack with a layer of HfO₂, less this stack's. The learned potential is poor for open 4f shells, so it melted Y in place of Sm, and only the DFT relaxation tells the two apart. There Sm is trivalent, with its 4f electrons held in the core, so their levels are left out of the gap.", "check_against_measurements": "This method missed its check: for six elements, differences between mean shifts were 0.32 V off, where 0.25 was allowed and predicting no change gives 0.44. That supports a large change's direction, and not its size. The other quantities are unchecked. No measured shift was compared for Sm. Measured with Sr alone, in other stacks: the most negative of five caps of unknown dose (Kirsch et al., Applied Physics Letters, 2008), whose shifts were 0.25 to 0.6 V in size (Sivasubramani et al., VLSI Symposium 2007).", "limits": "There is no silicon channel, gate metal or fixed charge, and the layer was put at the interface by hand. The potentials have no explicit long-range electrostatics. PET-MAD's energies favour large dipoles more than r²SCAN's do, so it probably exaggerates differences between layers. The slab's free faces can set its gap. The melt's height is fixed by an assumed volume for each oxide, which the added thickness mostly repeats.", "note": "This is one small glass. Its step scatters from glass to glass by 0.6 to 1.2 V, depending on the layer, so only the mean of many is a prediction. A state's shares are as our DFT code divides it among the atoms, and another division would give other shares.", "caution": "Some of these results are doubtful; see the notes after them.", "zero_of_the_shifts": "The blank only adds HfO₂ to HfO₂, which should shift nothing, yet its vacuum step lies 0.26 ± 0.05 V from that of the stack with no layer, for an unknown cause. So the zero of these shifts is unsure by about that much, and those from the blank were mostly more negative than the measured ones.", "threshold_shift_of_all_cells_V": {"mean": -0.923, "standard_error": 0.067, "cells": 128, "mean_from_the_stack_with_no_layer": -0.659}, "r2SCAN": {"vacuum_step_hafnia_less_silica_eV": -0.154, "slab_gap_eV": 3.695, "highest_filled_state_shares": {"O": 0.94, "Si": 0.0, "Hf": 0.01, "Sm": 0.04, "Sr": 0.01}, "lowest_empty_state_shares": {"O": 0.69, "Si": 0.15, "Hf": 0.01, "Sm": 0.07, "Sr": 0.07}, "threshold_shift_V": -1.076, "largest_force_left_eV_per_angstrom": 0.102, "dopants": {"Sm": {"effective_coordination_number": 4.37, "oxygen_bond_angstrom": 2.247, "share_of_its_oxygens_on_Si": 0.33, "share_of_its_oxygens_on_Hf": 0.53}, "Sr": {"effective_coordination_number": 5.11, "oxygen_bond_angstrom": 2.532, "share_of_its_oxygens_on_Si": 0.25, "share_of_its_oxygens_on_Hf": 0.69}}, "Si_O_Si_bridges": 45, "oxygens_on_one_Si": 6, "O_O_bonds": 0}, "structure_from_the_learned_potentials": {"cell_angstrom": [10.5, 10.5, 29.0], "elements": "O Si O O Si Si O O O O O Si O Si O Si O O Si O O O O Si Si O Si O Si O Si O O O Si Si O O Si O O O Si O Si O Si Si Si O O O Si Si O O O Si O O O O O O O Si O O O O O O O O O Hf Hf O O O O O O O O Hf O O O O O O O Hf O O O O O O Hf Hf O O O O Hf O Hf Hf O O O Hf Hf O O O O Hf O O O Hf O Hf O O O Hf Hf Hf O Hf O Hf O Hf Hf Hf Hf O O Hf O Sm Sr O O O Sm Sr Sr O Sr Sm Sm O O O O O", "tags": "100000110010011000101101101111001010101110010001001100001110001000001010212211122222122112221212211112211111122111121221112122222222221111221111111111111111111111", "positions_angstrom": [[8.322, 9.512, 9.523], [5.124, 1.172, 6.113], [5.323, 3.706, 8.451], [8.865, 1.651, 5.816], [7.66, 2.62, 6.335], [10.136, 1.412, 6.786], [6.986, 4.663, 11.268], [1.923, 0.814, 12.377], [8.237, 4.099, 6.082], [4.528, 6.225, 8.457], [10.177, 9.877, 12.028], [8.641, 9.618, 7.943], [7.549, 8.554, 5.091], [3.087, 1.914, 12.836], [2.883, 3.228, 11.953], [0.167, 6.698, 8.477], [8.772, 8.165, 7.241], [3.753, 8.69, 8.918], [2.896, 10.005, 9.297], [9.89, 0.076, 7.664], [0.488, 4.0, 9.947], [3.851, 0.475, 10.156], [0.75, 8.021, 7.681], [8.988, 9.1, 12.909], [0.852, 0.212, 11.267], [2.434, 0.303, 7.977], [7.173, 8.956, 10.508], [7.926, 8.288, 11.797], [3.026, 4.752, 11.421], [3.278, 4.499, 9.838], [5.025, 7.752, 8.502], [9.002, 6.321, 5.273], [6.044, 1.862, 10.198], [10.246, 2.674, 7.815], [8.242, 3.754, 11.636], [6.013, 2.256, 8.648], [7.948, 2.829, 12.932], [3.163, 4.462, 7.054], [10.156, 2.687, 9.532], [4.117, 5.63, 12.163], [6.155, 10.02, 11.188], [3.552, 1.296, 5.733], [1.809, 5.321, 6.752], [3.159, 2.21, 14.379], [9.44, 5.14, 6.301], [1.423, 5.681, 8.304], [2.34, 0.419, 6.367], [0.195, 5.264, 10.924], [8.935, 7.883, 5.632], [7.305, 10.165, 7.218], [1.658, 9.666, 10.285], [8.732, 2.876, 10.297], [4.047, 4.688, 8.446], [1.264, 8.144, 6.132], [5.156, 1.198, 7.751], [0.493, 4.634, 6.031], [6.188, 7.883, 9.722], [5.161, 0.785, 11.005], [0.328, 1.371, 10.243], [9.471, 5.82, 7.778], [0.996, 1.225, 5.961], [10.416, 8.448, 5.228], [9.576, 8.08, 14.002], [2.024, 6.709, 5.885], [6.22, 2.295, 5.623], [6.49, 9.203, 6.17], [7.465, 2.416, 7.939], [5.609, 8.139, 7.026], [10.354, 6.658, 10.071], [2.268, 9.375, 5.845], [1.581, 5.517, 11.736], [5.518, 10.246, 5.436], [4.399, 5.042, 23.859], [2.466, 5.387, 16.419], [6.883, 10.29, 22.091], [8.358, 3.291, 23.478], [9.56, 6.7, 19.668], [5.51, 8.651, 20.259], [7.687, 8.616, 16.651], [1.633, 3.288, 22.092], [4.401, 8.54, 23.855], [6.88, 3.292, 22.095], [9.606, 3.299, 21.891], [4.401, 1.541, 23.856], [0.651, 6.777, 18.273], [5.768, 5.042, 22.386], [4.358, 10.293, 21.898], [7.112, 4.597, 16.508], [5.37, 10.293, 18.055], [1.633, 6.788, 22.094], [1.959, 1.536, 23.906], [9.653, 1.543, 23.844], [5.473, 1.58, 15.914], [0.52, 5.038, 22.377], [0.051, 10.141, 18.249], [7.213, 8.542, 23.906], [1.958, 5.035, 23.907], [10.417, 1.564, 20.089], [3.142, 8.286, 19.345], [5.438, 3.305, 18.16], [1.342, 1.588, 18.385], [0.523, 8.537, 22.375], [4.355, 6.793, 21.9], [5.544, 4.977, 20.247], [8.252, 5.069, 20.158], [0.147, 3.531, 18.138], [6.561, 1.585, 17.636], [3.149, 5.247, 19.478], [6.799, 8.773, 18.364], [0.523, 1.537, 22.374], [7.214, 1.54, 23.905], [5.454, 1.527, 20.164], [8.273, 8.358, 19.726], [9.365, 10.104, 19.822], [4.126, 3.202, 19.729], [1.959, 8.539, 23.906], [1.558, 8.708, 16.259], [6.882, 6.79, 22.096], [1.636, 10.288, 22.089], [1.694, 4.972, 18.121], [0.901, 1.436, 16.502], [5.809, 6.823, 18.306], [9.652, 5.043, 23.851], [9.48, 3.487, 19.846], [9.653, 8.539, 23.846], [8.359, 6.789, 23.479], [4.353, 3.296, 21.9], [9.606, 6.792, 21.89], [7.211, 5.04, 23.909], [3.104, 3.287, 23.484], [8.36, 10.289, 23.476], [5.77, 1.54, 22.384], [9.609, 10.291, 21.89], [3.106, 10.287, 23.482], [0.278, 8.526, 20.231], [6.924, 4.965, 18.53], [2.648, 10.485, 18.221], [4.44, 6.813, 19.805], [3.105, 6.787, 23.484], [5.771, 8.541, 22.384], [4.131, 10.398, 19.727], [8.022, 3.039, 18.504], [0.334, 5.021, 20.237], [1.484, 8.667, 18.218], [9.756, 5.293, 15.447], [6.146, 6.311, 12.202], [3.113, 0.33, 15.873], [7.804, 0.189, 18.697], [8.128, 10.228, 13.682], [2.742, 3.1, 18.102], [9.149, 3.54, 16.43], [1.069, 6.645, 14.816], [4.398, 3.937, 15.882], [2.903, 1.568, 20.092], [9.652, 10.115, 15.932], [6.944, 1.432, 14.196], [7.984, 6.585, 15.655], [6.476, 6.339, 14.191], [8.492, 6.221, 18.005], [9.501, 4.837, 11.918], [8.059, 1.608, 16.105], [4.66, 1.272, 12.476]]}, "structure_after_r2SCAN": {"cell_angstrom": [10.5, 10.5, 29.0], "elements": "O Si O O Si Si O O O O O Si O Si O Si O O Si O O O O Si Si O Si O Si O Si O O O Si Si O O Si O O O Si O Si O Si Si Si O O O Si Si O O O Si O O O O O O O Si O O O O O O O O O Hf Hf O O O O O O O O Hf O O O O O O O Hf O O O O O O Hf Hf O O O O Hf O Hf Hf O O O Hf Hf O O O O Hf O O O Hf O Hf O O O Hf Hf Hf O Hf O Hf O Hf Hf Hf Hf O O Hf O Sm Sr O O O Sm Sr Sr O Sr Sm Sm O O O O O", "tags": "100000110010011000101101101111001010101110010001001100001110001000001010212211122222122112221212211112211111122111121221112122222222221111221111111111111111111111", "positions_angstrom": [[8.289, 9.551, 9.509], [5.124, 1.172, 6.113], [5.323, 3.706, 8.451], [8.865, 1.651, 5.816], [7.66, 2.62, 6.335], [10.136, 1.412, 6.786], [6.872, 4.272, 11.289], [1.916, 0.698, 12.344], [8.237, 4.099, 6.082], [4.528, 6.225, 8.457], [10.168, 9.799, 11.828], [8.641, 9.618, 7.943], [7.549, 8.554, 5.091], [3.032, 1.867, 12.744], [2.726, 3.095, 11.772], [0.167, 6.698, 8.477], [8.772, 8.165, 7.241], [3.753, 8.69, 8.918], [2.896, 9.992, 9.275], [9.89, 0.076, 7.664], [0.442, 4.018, 9.917], [3.848, 0.473, 10.111], [0.75, 8.021, 7.681], [9.076, 8.894, 12.691], [0.872, 0.153, 11.188], [2.434, 0.303, 7.977], [7.166, 8.922, 10.476], [7.963, 8.125, 11.632], [2.929, 4.655, 11.401], [3.261, 4.514, 9.821], [5.025, 7.752, 8.502], [9.002, 6.321, 5.273], [6.075, 1.783, 10.172], [10.246, 2.674, 7.815], [8.28, 3.612, 11.643], [6.013, 2.256, 8.648], [8.284, 2.746, 12.997], [3.163, 4.462, 7.054], [10.193, 2.653, 9.521], [3.996, 5.45, 12.259], [6.134, 9.953, 11.196], [3.552, 1.296, 5.733], [1.809, 5.321, 6.752], [3.141, 2.237, 14.255], [9.44, 5.14, 6.301], [1.423, 5.681, 8.304], [2.34, 0.419, 6.367], [0.121, 5.275, 10.89], [8.935, 7.883, 5.632], [7.305, 10.165, 7.218], [1.675, 9.592, 10.234], [8.78, 2.741, 10.308], [4.047, 4.688, 8.446], [1.264, 8.144, 6.132], [5.156, 1.198, 7.751], [0.493, 4.634, 6.031], [6.192, 7.868, 9.67], [5.155, 0.732, 10.965], [0.447, 1.356, 10.169], [9.471, 5.82, 7.778], [0.996, 1.225, 5.961], [10.416, 8.448, 5.228], [9.767, 7.843, 13.661], [2.024, 6.709, 5.885], [6.22, 2.295, 5.623], [6.49, 9.203, 6.17], [7.465, 2.416, 7.939], [5.609, 8.139, 7.026], [10.348, 6.692, 10.059], [2.268, 9.375, 5.845], [1.508, 5.466, 11.716], [5.518, 10.246, 5.436], [4.636, 4.853, 23.386], [2.764, 5.295, 16.066], [7.12, 10.102, 21.618], [8.595, 3.102, 23.005], [9.794, 6.52, 19.216], [5.737, 8.438, 19.802], [7.924, 8.446, 16.248], [1.871, 3.099, 21.62], [4.638, 8.351, 23.383], [7.118, 3.103, 21.623], [9.843, 3.11, 21.418], [4.639, 1.352, 23.383], [0.861, 6.607, 17.802], [6.006, 4.853, 21.913], [4.596, 10.104, 21.426], [7.414, 4.339, 16.073], [5.572, 10.033, 17.614], [1.871, 6.599, 21.622], [2.196, 1.347, 23.433], [9.89, 1.354, 23.372], [5.533, 1.426, 15.662], [0.757, 4.849, 21.905], [0.272, 9.939, 17.803], [7.45, 8.353, 23.434], [2.195, 4.846, 23.435], [10.66, 1.376, 19.628], [3.38, 8.116, 18.87], [5.636, 3.204, 17.735], [1.522, 1.423, 17.938], [0.76, 8.348, 21.902], [4.592, 6.604, 21.427], [5.781, 4.81, 19.793], [8.494, 4.887, 19.701], [0.364, 3.371, 17.708], [6.715, 1.39, 17.371], [3.365, 5.061, 19.054], [7.025, 8.554, 17.949], [0.761, 1.348, 21.902], [7.451, 1.351, 23.433], [5.697, 1.343, 19.592], [8.51, 8.164, 19.305], [9.591, 9.904, 19.377], [4.317, 3.042, 19.273], [2.196, 8.35, 23.433], [1.792, 8.564, 15.807], [7.12, 6.602, 21.623], [1.873, 10.099, 21.616], [1.905, 4.805, 17.706], [0.904, 1.339, 16.077], [6.018, 6.615, 17.827], [9.889, 4.854, 23.379], [9.696, 3.301, 19.389], [9.891, 8.35, 23.374], [8.596, 6.6, 23.006], [4.591, 3.107, 21.428], [9.843, 6.603, 21.417], [7.449, 4.852, 23.436], [3.341, 3.098, 23.012], [8.597, 10.1, 23.003], [6.008, 1.351, 21.911], [9.846, 10.102, 21.417], [3.343, 10.098, 23.009], [0.525, 8.335, 19.766], [7.175, 4.759, 18.081], [2.84, 10.326, 17.752], [4.674, 6.618, 19.338], [3.343, 6.598, 23.012], [6.009, 8.352, 21.911], [4.331, 10.188, 19.257], [8.217, 2.806, 18.12], [0.576, 4.843, 19.771], [1.71, 8.482, 17.768], [10.123, 5.084, 15.033], [6.094, 6.14, 11.996], [3.325, 0.146, 15.473], [7.994, -0.021, 18.341], [8.194, 9.957, 13.488], [2.926, 2.921, 17.665], [9.52, 3.168, 15.85], [1.406, 6.48, 14.439], [4.684, 3.903, 15.514], [3.139, 1.373, 19.645], [9.82, 9.903, 15.571], [6.977, 1.21, 13.971], [8.272, 6.37, 15.257], [6.457, 6.16, 13.984], [8.691, 6.092, 17.576], [9.357, 4.89, 11.792], [8.144, 1.276, 15.818], [4.618, 1.233, 12.41]]}, "notes_on_the_results": {"known_limit": "Where our DFT code holds a lanthanide's 4f shell in the core, it uses pslibrary's PAW files with an added f projector. That projector was set by agreement with VASP, so a repeat in VASP isn't wholly independent. "}, "run_times": ["melt and quench of 2 cells with the learned potential PET-MAD, 64 runs (162 atoms): 2,085 to 5,682 s each on 4 vCPUs (AMD EPYC, Intel Xeon).", "r²SCAN relaxation in our DFT code, 128 runs (162 atoms): 158 to 825 s each on 16 vCPUs (AMD EPYC, Intel Xeon).", "HSE06 single point in our DFT code, 4 runs (162 atoms): 717 to 1,024 s each on 16 vCPUs (Intel Xeon)."]}